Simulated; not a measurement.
{"material": "amorphous SiO₂/largely crystalline HfO₂ with an oxide layer of 50% Be and 50% Mg, at 10.9×10¹⁴ cations/cm²", "family": "thinner and thicker dipole layers between amorphous silica and largely crystalline hafnia", "design": {"dopant": "Be", "codopant": "Mg", "share": 50, "cations": 12}, "added_cations_1e14_per_cm2": {"Be": 5.44, "Mg": 5.44}, "method": "Learned potentials made this structure. NEP89 quenched the two films, and PET-MAD relaxed them, and then, with every mass set to 25 u, melted the middle of the stack at 5000 K, held it at 3200 K for 4.5 ps, cooled it to 1400 K in 9 ps and then to 100 K, and relaxed it. r²SCAN at 500 eV (PAW, Γ point, dipole correction) then relaxed it for up to 12 steps, towards 0.12 eV/Å. Atoms tagged 0 stayed where the potentials put them, and those tagged 2 moved as one body. The undoped stacks' and crystalline oxides' values were calculated beforehand in the DFT code, with the same PAW files. A threshold shift is the vacuum step of a blank, which is the same stack with a layer of HfO₂, less this stack's. The blank's layer has as many cations as this one. What HSE06 adds to the blank is taken from a blank with eight. No cell was tested for whether bonds still join the silica to the hafnia.", "check_against_measurements": "At this dose the method failed its check. With La, Al and Y, mean shifts from the blank were 0.37 V off, where predicting no shift gives 0.29, though the three came out in the measured order. From the stack with no layer, which wasn't the check's zero, they were 0.20 V off. The measured values were interpolated or scaled from other doses, and the other elements and quantities are unchecked at this one. No measured shift was compared for Be. Measured with Mg alone, in other stacks: −0.2 V (Ritzenthaler et al., ICICDT 2015) and −0.5 V (Sato et al., VLSI Symposium 2008), both at unknown doses.", "limits": "There is no silicon channel, gate metal or fixed charge, and the layer was put at the interface by hand. The potentials have no explicit long-range electrostatics. PET-MAD's energies favour large dipoles more than r²SCAN's do, so it probably exaggerates differences between layers. The slab's free faces can set its gap. The melt's height is fixed by an assumed volume for each oxide, which the added thickness mostly repeats.", "note": "This is one small glass. Its step scatters from glass to glass by 0.6 to 1.2 V, depending on the layer, so only the mean of many is a prediction. A state's shares are as the DFT code divides it among the atoms, and another division would give other shares.", "zero_of_the_shifts": "The blank only adds HfO₂ to HfO₂, which should shift nothing, yet its vacuum step lies 0.41 ± 0.05 V from that of the stack with no layer, for an unknown cause. So the zero of these shifts is unsure by about that much, and those from the blank were mostly more negative than the measured ones. This layer's mean shift is negative from the blank and positive from the stack with no layer, so the calculation doesn't show which way it moves a threshold.", "threshold_shift_of_all_cells_V": {"mean": -0.399, "standard_error": 0.084, "cells": 128, "mean_from_the_stack_with_no_layer": 0.011}, "r2SCAN": {"vacuum_step_hafnia_less_silica_eV": -1.893, "slab_gap_eV": 3.554, "highest_filled_state_shares": {"O": 0.95, "Si": 0.04, "Hf": 0.0, "Mg": 0.01, "Be": 0.0}, "lowest_empty_state_shares": {"O": 0.41, "Si": 0.0, "Hf": 0.58, "Mg": 0.0, "Be": 0.01}, "threshold_shift_V": 0.089, "largest_force_left_eV_per_angstrom": 0.102, "dopants": {"Be": {"effective_coordination_number": 3.39, "oxygen_bond_angstrom": 1.59, "share_of_its_oxygens_on_Si": 0.53, "share_of_its_oxygens_on_Hf": 0.65}, "Mg": {"effective_coordination_number": 3.83, "oxygen_bond_angstrom": 2.006, "share_of_its_oxygens_on_Si": 0.78, "share_of_its_oxygens_on_Hf": 0.28}}, "Si_O_Si_bridges": 37, "oxygens_on_one_Si": 22, "O_O_bonds": 0}, "structure_from_the_learned_potentials": {"cell_angstrom": [10.5, 10.5, 28.0], "elements": "O O Si O O O O Si O O O Si O O O Si O Si Si O O O O O O O Si O Si Si O O O Si O O Si O Si O Si O O O O Si O O Si O Si O O O O Si O O Si O O Si Si O O Si Si O Si Si O O O O Hf O O O O O O O O O Hf Hf O Hf Hf O O Hf O Hf O O O Hf O Hf Hf O O O O O O Hf Hf O O O Hf Hf O O Hf O Hf O O Hf O O O Hf O O O O Hf Hf O Hf O O O Hf O O O O Hf Hf Mg O O Mg Mg Be O O Mg O Mg O Be O O Be O Be O Mg O Be Be O", "tags": "100010011000011001001011001001101010111110011001111100111000010011110011221211122212221211122112112121212221221112121211222212211112221121112121111111111111111111111111", "positions_angstrom": [[6.411, 9.1, 9.752], [10.329, 9.98, 5.248], [3.38, 1.358, 5.951], [6.757, 5.049, 8.144], [0.754, 9.082, 9.628], [6.169, 8.656, 5.447], [4.841, 9.188, 7.63], [3.193, 1.43, 11.657], [4.066, 9.67, 10.26], [3.032, 5.545, 5.022], [8.821, 7.913, 5.323], [7.364, 7.682, 5.991], [7.902, 3.769, 6.176], [8.237, 7.347, 10.077], [3.33, 2.081, 10.204], [0.332, 0.782, 6.066], [10.494, 8.426, 7.356], [4.292, 2.084, 8.899], [10.331, 9.633, 8.445], [9.469, 2.91, 8.172], [9.018, 4.885, 9.924], [4.723, 3.605, 8.772], [4.768, 5.885, 9.802], [5.483, 0.968, 9.011], [10.488, 4.592, 6.467], [1.016, 7.548, 5.057], [10.054, 3.728, 9.518], [3.54, 8.05, 5.685], [9.413, 3.357, 6.611], [3.936, 6.544, 11.013], [2.831, 7.47, 10.318], [0.295, 0.471, 7.669], [0.041, 2.798, 10.684], [10.304, 8.426, 5.726], [5.112, 7.137, 12.073], [1.853, 0.997, 5.63], [9.391, 9.508, 15.52], [8.056, 5.799, 12.2], [2.864, 1.96, 14.5], [5.966, 9.8, 13.515], [6.559, 3.436, 14.276], [9.912, 2.078, 5.744], [6.963, 6.157, 5.687], [6.496, 4.12, 10.688], [0.849, 4.774, 8.963], [3.625, 4.202, 5.788], [1.872, 6.428, 7.188], [10.473, 6.663, 11.259], [7.762, 8.451, 9.054], [1.888, 0.505, 11.748], [5.774, 4.664, 9.397], [6.515, 1.951, 13.602], [3.558, 1.579, 7.558], [3.666, 2.724, 5.099], [0.166, 3.118, 14.032], [5.111, 9.881, 9.074], [4.653, 0.833, 12.086], [4.324, 0.111, 5.484], [2.386, 6.914, 5.704], [5.187, 4.408, 6.156], [7.48, 7.823, 7.59], [9.002, 6.167, 10.952], [4.714, 9.126, 6.028], [2.556, 3.998, 7.012], [9.853, 5.951, 15.302], [5.393, 0.803, 13.531], [2.799, 6.709, 13.439], [0.139, 8.572, 14.971], [6.7, 4.818, 6.533], [1.29, 4.928, 7.424], [4.288, 1.145, 14.672], [8.768, 9.708, 8.874], [6.46, 5.699, 22.913], [1.21, 8.453, 21.153], [0.951, 3.132, 18.414], [1.202, 5.725, 20.961], [2.978, 5.76, 12.108], [1.706, 0.916, 14.768], [5.729, 3.462, 15.677], [4.714, 8.455, 21.141], [4.713, 0.48, 20.956], [6.46, 0.449, 22.909], [1.496, 6.186, 14.306], [2.958, 5.7, 22.907], [9.963, 9.573, 21.45], [8.208, 1.736, 22.546], [8.08, 4.74, 17.184], [8.209, 6.984, 22.543], [8.454, 5.784, 18.892], [2.358, 1.714, 18.508], [0.186, 2.889, 16.563], [4.71, 1.737, 22.54], [4.709, 3.203, 21.15], [4.428, 1.279, 18.902], [7.002, 9.534, 19.107], [9.96, 8.137, 22.978], [2.627, 8.312, 13.334], [8.378, 0.48, 18.691], [6.458, 8.14, 22.965], [1.209, 6.136, 18.922], [4.71, 6.99, 22.534], [10.206, 1.638, 18.836], [6.458, 2.89, 22.974], [4.613, 3.04, 17.795], [1.206, 3.2, 21.15], [9.957, 5.696, 22.913], [8.216, 8.45, 21.153], [7.999, 6.365, 15.874], [9.955, 4.319, 21.443], [9.957, 2.888, 22.971], [2.949, 9.864, 19.368], [10.076, 4.457, 19.33], [6.665, 3.21, 17.62], [2.956, 4.321, 21.443], [7.57, 7.182, 17.694], [2.963, 8.139, 22.964], [1.084, 10.48, 18.576], [9.963, 0.447, 22.922], [9.303, 2.092, 15.336], [1.962, 9.464, 16.997], [2.957, 2.889, 22.97], [2.963, 9.572, 21.439], [8.216, 0.474, 20.965], [4.711, 5.724, 20.958], [6.432, 4.722, 19.199], [1.208, 1.736, 22.542], [2.964, 0.448, 22.907], [5.275, 7.556, 18.634], [4.54, 8.12, 15.983], [8.018, 1.823, 16.961], [4.49, 5.696, 18.771], [6.46, 4.321, 21.444], [8.206, 3.196, 21.15], [1.207, 6.986, 22.542], [6.541, 1.764, 19.024], [4.484, 5.414, 16.788], [8.207, 5.724, 20.961], [0.967, 4.418, 15.322], [2.77, 4.537, 19.346], [9.933, 9.69, 19.408], [1.205, 0.478, 20.961], [9.994, 7.002, 18.705], [6.466, 9.572, 21.439], [3.76, 8.794, 17.698], [6.166, 8.625, 15.002], [2.883, 3.361, 15.419], [6.038, 4.574, 13.241], [0.696, 2.162, 12.327], [1.053, 7.023, 9.733], [6.956, 4.803, 11.935], [2.816, 2.501, 12.898], [4.058, 6.152, 14.308], [1.935, 9.485, 14.885], [8.106, 8.48, 15.481], [5.416, 9.062, 11.678], [8.102, 3.591, 14.703], [4.273, 3.831, 16.352], [9.169, 0.285, 14.522], [2.866, 7.103, 18.588], [5.45, 6.088, 13.508], [1.275, 4.976, 17.279], [4.692, 6.562, 15.672], [9.628, 10.21, 16.983], [2.223, 9.27, 10.889], [6.333, 6.608, 14.831], [0.246, 7.06, 14.704], [6.658, 8.197, 18.475], [4.806, 0.002, 17.557]]}, "structure_after_r2SCAN": {"cell_angstrom": [10.5, 10.5, 28.0], "elements": "O O Si O O O O Si O O O Si O O O Si O Si Si O O O O O O O Si O Si Si O O O Si O O Si O Si O Si O O O O Si O O Si O Si O O O O Si O O Si O O Si Si O O Si Si O Si Si O O O O Hf O O O O O O O O O Hf Hf O Hf Hf O O Hf O Hf O O O Hf O Hf Hf O O O O O O Hf Hf O O O Hf Hf O O Hf O Hf O O Hf O O O Hf O O O O Hf Hf O Hf O O O Hf O O O O Hf Hf Mg O O Mg Mg Be O O Mg O Mg O Be O O Be O Be O Mg O Be Be O", "tags": "100010011000011001001011001001101010111110011001111100111000010011110011221211122212221211122112112121212221221112121211222212211112221121112121111111111111111111111111", "positions_angstrom": [[6.414, 9.09, 9.733], [10.329, 9.98, 5.248], [3.38, 1.358, 5.951], [6.757, 5.049, 8.144], [0.712, 9.09, 9.659], [6.169, 8.656, 5.447], [4.841, 9.188, 7.63], [3.103, 1.541, 11.558], [4.098, 9.663, 10.317], [3.032, 5.545, 5.022], [8.821, 7.913, 5.323], [7.364, 7.682, 5.991], [7.902, 3.769, 6.176], [8.24, 7.341, 10.066], [3.175, 2.118, 10.078], [0.332, 0.782, 6.066], [10.494, 8.426, 7.356], [4.268, 2.094, 8.886], [10.331, 9.633, 8.445], [9.469, 2.91, 8.172], [9.02, 4.868, 9.967], [4.723, 3.605, 8.772], [4.766, 5.902, 9.704], [5.449, 0.971, 9.04], [10.488, 4.592, 6.467], [1.016, 7.548, 5.057], [10.052, 3.718, 9.514], [3.54, 8.05, 5.685], [9.413, 3.357, 6.611], [3.841, 6.527, 10.852], [2.796, 7.487, 10.13], [0.295, 0.471, 7.669], [0.03, 2.744, 10.646], [10.304, 8.426, 5.726], [4.97, 7.079, 11.984], [1.853, 0.997, 5.63], [9.098, 9.45, 15.275], [7.968, 5.825, 12.197], [2.69, 1.996, 14.34], [5.755, 9.857, 13.359], [6.299, 3.536, 14.162], [9.912, 2.078, 5.744], [6.963, 6.157, 5.687], [6.502, 4.125, 10.643], [0.827, 4.778, 8.96], [3.625, 4.202, 5.788], [1.872, 6.428, 7.188], [10.438, 6.664, 11.31], [7.77, 8.45, 9.041], [1.909, 0.488, 11.72], [5.768, 4.666, 9.364], [6.511, 1.968, 13.671], [3.558, 1.579, 7.558], [3.666, 2.724, 5.099], [-0.182, 3.11, 13.818], [5.096, 9.88, 9.083], [4.647, 1.205, 11.963], [4.324, 0.111, 5.484], [2.386, 6.914, 5.704], [5.187, 4.408, 6.156], [7.48, 7.823, 7.59], [8.973, 6.161, 10.972], [4.714, 9.126, 6.028], [2.556, 3.998, 7.012], [9.631, 5.967, 15.142], [5.29, 0.902, 13.402], [2.512, 6.656, 13.177], [-0.114, 8.574, 14.706], [6.7, 4.818, 6.533], [1.29, 4.928, 7.424], [4.14, 1.236, 14.508], [8.762, 9.714, 8.864], [6.171, 5.674, 22.692], [0.921, 8.428, 20.932], [0.62, 3.097, 18.15], [0.912, 5.7, 20.741], [2.806, 5.719, 11.855], [1.531, 0.932, 14.528], [5.434, 3.519, 15.523], [4.424, 8.43, 20.92], [4.423, 0.455, 20.735], [6.171, 0.424, 22.688], [1.208, 6.152, 14.032], [2.668, 5.675, 22.686], [9.673, 9.548, 21.23], [7.919, 1.711, 22.325], [7.829, 4.683, 17.043], [7.92, 6.96, 22.322], [8.175, 5.798, 18.676], [2.046, 1.691, 18.246], [-0.2, 2.885, 16.308], [4.421, 1.713, 22.319], [4.419, 3.178, 20.93], [4.116, 1.248, 18.678], [6.726, 9.469, 18.863], [9.67, 8.113, 22.757], [2.362, 8.264, 13.025], [8.091, 0.408, 18.426], [6.168, 8.115, 22.744], [0.929, 6.09, 18.692], [4.42, 6.965, 22.314], [9.905, 1.59, 18.564], [6.168, 2.865, 22.754], [4.313, 3.033, 17.615], [0.916, 3.176, 20.929], [9.668, 5.671, 22.692], [7.926, 8.425, 20.932], [7.722, 6.207, 15.61], [9.666, 4.295, 21.222], [9.667, 2.863, 22.75], [2.667, 9.853, 19.143], [9.799, 4.43, 19.111], [6.366, 3.183, 17.464], [2.667, 4.296, 21.222], [7.285, 7.128, 17.42], [2.674, 8.114, 22.743], [0.799, 10.45, 18.348], [9.674, 0.422, 22.701], [8.902, 2.165, 15.064], [1.676, 9.453, 16.756], [2.668, 2.864, 22.749], [2.674, 9.547, 21.218], [7.926, 0.449, 20.744], [4.422, 5.7, 20.737], [6.133, 4.697, 19.003], [0.919, 1.711, 22.321], [2.675, 0.423, 22.686], [4.99, 7.535, 18.385], [4.21, 8.12, 15.733], [7.702, 1.807, 16.718], [4.194, 5.69, 18.563], [6.17, 4.296, 21.224], [7.917, 3.171, 20.93], [0.917, 6.962, 22.321], [6.236, 1.714, 18.816], [4.148, 5.425, 16.59], [7.918, 5.699, 20.74], [0.657, 4.417, 15.095], [2.476, 4.522, 19.128], [9.656, 9.67, 19.198], [0.916, 0.453, 20.74], [9.728, 6.981, 18.506], [6.177, 9.548, 21.219], [3.464, 8.772, 17.466], [5.901, 8.594, 14.821], [2.608, 3.366, 15.279], [5.757, 4.567, 13.048], [0.569, 2.018, 12.295], [0.972, 7.034, 9.719], [6.858, 4.846, 11.885], [2.617, 2.605, 12.773], [3.735, 6.11, 14.102], [1.674, 9.486, 14.624], [7.851, 8.384, 15.165], [5.469, 8.933, 11.59], [7.803, 3.924, 14.606], [3.966, 3.85, 16.188], [8.927, 0.299, 14.352], [2.568, 7.098, 18.392], [5.146, 6.068, 13.343], [0.984, 4.936, 17.043], [4.379, 6.547, 15.457], [9.246, 10.054, 16.79], [2.211, 9.219, 10.945], [6.003, 6.57, 14.664], [-0.019, 7.052, 14.445], [6.379, 8.15, 18.195], [4.511, -0.014, 17.332]]}, "run_times": ["melt and quench of 2 cells with the learned potential PET-MAD, 64 runs (168 atoms): 2,767 to 6,503 s each on 4 vCPUs (AMD EPYC, Intel Xeon).", "r²SCAN relaxation, 128 runs (168 atoms): 121 to 727 s each on 16 vCPUs (AMD EPYC, Intel Xeon).", "HSE06 single point, 4 runs (168 atoms): 395 to 955 s each on 16 vCPUs (AMD EPYC, Intel Xeon)."]}